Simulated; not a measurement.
{"formula": "Cu2ZnSiSe3S", "space_group": "Cm", "property": "Seebeck coefficient against doping and temperature", "of": {"carriers": "electrons"}, "method": {"name": "Boltzmann equation at a constant relaxation time, on HSE06's bands with spin–orbit coupling, as our own script fitted them to its levels and r²SCAN's", "program": "The DFT code and BoltzTraP2 26.3.1", "known_error": "In our tests on 16 doped crystals with gaps under 1 eV in r²SCAN, it missed 66 measured coefficients by 20 μV/K in the median, and nine in ten by under 70."}, "notes": ["BoltzTraP2 interpolated the bands from 467 k-points that symmetry leaves distinct, and misses further points near the edges by about 2 meV.", "Each mass is that of one parabolic band with as many electrons and the same conductivity or Seebeck coefficient.", "The values without an axis are for grains of all orientations side by side. In so low a symmetry the axes are the conductivity's principal ones, which are found anew at each doping and temperature.", "While one sign of carrier conducts, the coefficient depends on how the relaxation time changes with energy, and not on its length. The second set of values has scattering in proportion to the density of states, which in doped crystals missed measurements by more, nearly always falling short, and sometimes had the wrong sign.", "Doping only moves the Fermi level in the static crystal's bands, which is crude at 10²¹ per cm³. Phonon drag and polarons are left out, and whether the crystal can be so doped or so heated isn't calculated.", "The remaining notes are on the crystal's structure and ground state.", "r²SCAN puts Cu's and Ag's filled d levels too high, so such a compound's gap is typically 0.6 to 1.1 eV too narrow, and can close."], "caution": "Some of these results are doubtful; see the notes after them.", "values": {"net_doping_per_cm3": [1e+18, 1e+19, 1e+20, 1e+21], "seebeck_coefficient_microvolt_per_K": {"300 K": [-272, -105, -44, null], "600 K": [-365, -181, -90, null], "900 K": [-439, -252, -137, null]}, "seebeck_coefficient_with_scattering_by_density_of_states_microvolt_per_K": {"300 K": [-222, -67, 24, null], "600 K": [-305, -123, 8, null], "900 K": [-357, -167, -16, null]}, "seebeck_coefficient_by_axis_microvolt_per_K": {"best conducting": {"300 K": [-272, -106, -46, null], "600 K": [-366, -184, -94, null], "900 K": [-443, -257, -145, null]}, "second": {"300 K": [-272, -104, -44, null], "600 K": [-364, -180, -90, null], "900 K": [-438, -251, -138, null]}, "third": {"300 K": [-272, -105, -41, null], "600 K": [-364, -180, -84, null], "900 K": [-435, -247, -126, null]}}, "conductivity_over_relaxation_time_1e18_per_ohm_m_s": {"300 K": [0.15, 1.4, 10, null], "600 K": [0.14, 1.3, 10, null], "900 K": [0.13, 1.2, 9.4, null]}, "conductivity_over_relaxation_time_by_axis_1e18_per_ohm_m_s": {"best conducting": {"300 K": [0.16, 1.5, 11, null], "600 K": [0.15, 1.4, 11, null], "900 K": [0.13, 1.3, 10, null]}, "second": {"300 K": [0.16, 1.5, 10, null], "600 K": [0.15, 1.4, 10, null], "900 K": [0.13, 1.2, 9.6, null]}, "third": {"300 K": [0.14, 1.3, 9.3, null], "600 K": [0.13, 1.2, 8.9, null], "900 K": [0.11, 1.1, 8.2, null]}}, "undoped_seebeck_coefficient_microvolt_per_K": {"900 K": -608}, "undoped_seebeck_coefficient_with_scattering_by_density_of_states_microvolt_per_K": {"900 K": -966}, "undoped_seebeck_coefficient_by_axis_microvolt_per_K": {"best conducting": {"900 K": -462}, "second": {"900 K": -758}, "third": {"900 K": -634}}, "undoped_conductivity_over_relaxation_time_1e18_per_ohm_m_s": {"900 K": 9e-05}, "undoped_conductivity_over_relaxation_time_by_axis_1e18_per_ohm_m_s": {"best conducting": {"900 K": 0.0001}, "second": {"900 K": 8.6e-05}, "third": {"900 K": 8.1e-05}}, "undoped_carriers_of_each_sign_per_cm3": {"900 K": 580000000000000.0}, "fermi_level_above_the_conduction_band_bottom_eV": {"300 K": [-0.01, 0.09, 0.34, null], "600 K": [-0.09, 0.06, 0.32, null], "900 K": [-0.19, 0.01, 0.28, null]}, "conductivity_mass_in_electron_masses": {"300 K": [0.18, 0.19, 0.27, null], "600 K": [0.2, 0.21, 0.28, null], "900 K": [0.22, 0.23, 0.3, null]}, "seebeck_mass_in_electron_masses": {"300 K": [0.17, 0.18, 0.32, null], "600 K": [0.18, 0.19, 0.34, null], "900 K": [0.22, 0.23, 0.39, null]}, "highest_power_factor_over_relaxation_time_1e10_W_per_m_K2_s": {"300 K": 4.0, "600 K": 15, "900 K": 31}, "doping_at_that_power_factor_per_cm3": {"300 K": 3e+20, "600 K": 4e+20, "900 K": 4e+20}, "seebeck_coefficient_at_that_power_factor_microvolt_per_K": {"300 K": -39, "600 K": -73, "900 K": -102}, "with_a_coefficient_of_at_least_100_microvolt_per_K": {"highest_power_factor_over_relaxation_time_1e10_W_per_m_K2_s": {"300 K": 1.7, "600 K": 5.4}, "doping_at_that_power_factor_per_cm3": {"300 K": 6e+18, "600 K": 5e+19}, "seebeck_coefficient_at_that_power_factor_microvolt_per_K": {"300 K": -138, "600 K": -101}}, "gap_of_these_bands_eV": 1.75}, "structure": {"cell": {"a": 7.674, "b": 7.729, "c": 6.656, "beta": 124.82}, "sites": [["Cu", "4b", 0, 0.235, 0], ["Zn", "2a", 0.4854, 0, 0.4802], ["Si", "2a", 0.9984, 0, 0.4817], ["Se", "2a", 0.6321, 0, 0.2303], ["Se", "4b", 0.1197, 0.2372, 0.736], ["S", "2a", 0.1079, 0, 0.2447]], "relaxed_in": "r²SCAN", "starting_structure": "a calculated one from the Open Quantum Materials Database"}, "ground_state": {"method": "r²SCAN", "program": "dft", "energy_above_hull_meV_per_atom": 10, "magnetic_order": "none"}, "notes_on_the_results": {"notes": ["The bands are r²SCAN's, corrected by a fit to HSE06's own levels at 41 k-points. Near the edges the fit misses a point that is left out of it by about 6 meV, on average.", "The bands have a gap of 1.75 eV, against a gap of 0.99 eV in r²SCAN with spin–orbit coupling.", "Within 0.3 eV of their bottom, the conduction bands have minima at Γ (one valley). Near the valence band's top the fit misses one of HSE06's own levels by 33 meV.", "The undoped values hang on the gap, and the coefficient above all on the assumption that electrons and holes have the same relaxation time. At 900 K they hold only for a perfect crystal, since a real one's defects can outnumber so few carriers. At 900 K the coefficient can be tens of μV/K off, since the sums count no state over 18 kT from the Fermi level. At 300 and 600 K the gap is too wide for the sums to give them.", "A null Seebeck coefficient at one doping is where the Fermi level would lie over 0.5 eV beyond the gap, which wasn't calculated.", "The highest power factor is sought among the dopings of 10¹⁷ to 10²¹ per cm³ that give the coefficient the carriers' own sign, and leave the Fermi level within 0.5 eV of the gap. At 300, 600 and 900 K it is still rising at one of those limits. At 300 and 600 K its coefficient is under 100 μV/K in size, so the carriers' own conduction of heat would leave a poor thermoelectric."]}, "run_times": {"this_property": ["r²SCAN+SOC single point with band energies, 7 runs (8 atoms, 60 k-points): from 12 s (bands at 10 k-points) to 64 s (bands at 131 k-points) on 16 vCPUs (AMD EPYC), summing to 3.8 min.", "r²SCAN+SOC single point with band energies (8 atoms, 60 k-points, bands at 4 k-points): 34 s on 4 vCPUs (AMD EPYC).", "Gaussian-process model of a hybrid's correction to the bands, 3 runs: 2 to 3 s each on 4 vCPUs (AMD EPYC), summing to 8 s.", "HSE06+SOC single point with band energies, 2 runs (8 atoms, 3×3×3 k-mesh, light settings): 3.0 min (bands at 13 k-points) and 3.4 min (bands at 18 k-points) on 16 vCPUs (AMD EPYC).", "BoltzTraP2, band interpolation and Boltzmann transport (8 atoms, 10 bands, 467 irreducible k-points): 25 s on 4 vCPUs (AMD EPYC).", "BoltzTraP2, band interpolation and search for valleys (8 atoms, 10 bands, 467 irreducible k-points): 23 s on 4 vCPUs (AMD EPYC).", "Together these used 2.8 vCPU-hours."]}}